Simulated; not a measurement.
{"formula": "Ca3(BO3)As", "space_group": "P6_3/mmc", "property": "shifts of the vibrations at Γ with pressure", "method": {"name": "harmonic modes at Γ, from force constants by perturbation theory in r²SCAN, in cells with 2% less and more volume, with the shape and atoms relaxed", "program": "The DFT code, with our own scripts for the modes and their slopes", "known_error": "In our tests on 14 insulators without moments, half of 62 measured slopes, all under 10 cm⁻¹ per GPa, were met within 0.4, and nine in ten within 1.1."}, "notes": ["A Grüneisen parameter is −d ln ν/d ln V, and a slope is that times the frequency over the bulk modulus, both at zero pressure and 0 K.", "In our tests, two codes' Grüneisen parameters differed by up to 0.15 for lines above 170 cm⁻¹, and mostly by up to 0.4 for those from 90 to 150, and none under 90 was compared. For a line near 90 cm⁻¹ that pressure softens fast, they were −5.9 and −4.4.", "Polar modes are taken at their transverse frequencies.", "The remaining notes are on the crystal's structure and ground state.", "The gap in r²SCAN is typically 20 to 30% too narrow, by our tests."], "values": {"highest_mode_slope_cm-1_per_GPa": 9.2, "highest_mode_gruneisen_parameter": 0.48, "least_gruneisen_parameter_of_modes_from_50_cm-1": -0.09, "modes": [{"frequency_cm-1": 82, "symmetry": "E2g", "allowed_in": "Raman", "gruneisen_parameter": 1.8, "slope_cm-1_per_GPa": 2.2, "kinetic_energy_and_motion": "Ca 66%, O 28%"}, {"frequency_cm-1": 90, "symmetry": "E2u", "allowed_in": "neither Raman nor infrared", "gruneisen_parameter": 1.0, "slope_cm-1_per_GPa": 1.3, "kinetic_energy_and_motion": "As 90%"}, {"frequency_cm-1": 110, "symmetry": "B1u", "allowed_in": "neither Raman nor infrared", "gruneisen_parameter": 3.8, "slope_cm-1_per_GPa": 6.1, "kinetic_energy_and_motion": "O 100%; turns BO₃ groups"}, {"frequency_cm-1": 110, "symmetry": "A2g", "allowed_in": "neither Raman nor infrared", "gruneisen_parameter": 3.8, "slope_cm-1_per_GPa": 6.1, "kinetic_energy_and_motion": "O 100%; turns BO₃ groups"}, {"frequency_cm-1": 118, "symmetry": "E1u", "allowed_in": "infrared", "gruneisen_parameter": 2.0, "slope_cm-1_per_GPa": 3.5, "kinetic_energy_and_motion": "As 70%, Ca 21%"}, {"frequency_cm-1": 126, "symmetry": "B1g", "allowed_in": "neither Raman nor infrared", "gruneisen_parameter": 1.2, "slope_cm-1_per_GPa": 2.3, "kinetic_energy_and_motion": "Ca 58%, O 34%"}, {"frequency_cm-1": 159, "symmetry": "B2u", "allowed_in": "neither Raman nor infrared", "gruneisen_parameter": 1.9, "slope_cm-1_per_GPa": 4.4, "kinetic_energy_and_motion": "As 92%"}, {"frequency_cm-1": 165, "symmetry": "E2u", "allowed_in": "neither Raman nor infrared", "gruneisen_parameter": 1.1, "slope_cm-1_per_GPa": 2.7, "kinetic_energy_and_motion": "Ca 84%"}, {"frequency_cm-1": 166, "symmetry": "A2u", "allowed_in": "infrared", "gruneisen_parameter": 1.2, "slope_cm-1_per_GPa": 3.0, "kinetic_energy_and_motion": "As 57%, Ca 36%"}, {"frequency_cm-1": 178, "symmetry": "E1g", "allowed_in": "Raman", "gruneisen_parameter": 0.86, "slope_cm-1_per_GPa": 2.2, "kinetic_energy_and_motion": "Ca 92%"}, {"frequency_cm-1": 201, "symmetry": "E1u", "allowed_in": "infrared", "gruneisen_parameter": 2.05, "slope_cm-1_per_GPa": 6.1, "kinetic_energy_and_motion": "Ca 87%"}, {"frequency_cm-1": 203, "symmetry": "E2g", "allowed_in": "Raman", "gruneisen_parameter": 2.16, "slope_cm-1_per_GPa": 6.4, "kinetic_energy_and_motion": "Ca 81%, O 17%"}, {"frequency_cm-1": 214, "symmetry": "A2u", "allowed_in": "infrared", "gruneisen_parameter": 2.36, "slope_cm-1_per_GPa": 7.4, "kinetic_energy_and_motion": "Ca 88%"}, {"frequency_cm-1": 219, "symmetry": "B1g", "allowed_in": "neither Raman nor infrared", "gruneisen_parameter": 1.72, "slope_cm-1_per_GPa": 5.5, "kinetic_energy_and_motion": "Ca 100%"}, {"frequency_cm-1": 239, "symmetry": "E1u", "allowed_in": "infrared", "gruneisen_parameter": 1.17, "slope_cm-1_per_GPa": 4.1, "kinetic_energy_and_motion": "O 49%, Ca 44%"}, {"frequency_cm-1": 245, "symmetry": "E2u", "allowed_in": "neither Raman nor infrared", "gruneisen_parameter": 0.81, "slope_cm-1_per_GPa": 2.9, "kinetic_energy_and_motion": "O 93%; turns BO₃ groups"}, {"frequency_cm-1": 247, "symmetry": "E2g", "allowed_in": "Raman", "gruneisen_parameter": 1.12, "slope_cm-1_per_GPa": 4.1, "kinetic_energy_and_motion": "Ca 53%, O 42%"}, {"frequency_cm-1": 249, "symmetry": "E1g", "allowed_in": "Raman", "gruneisen_parameter": 0.85, "slope_cm-1_per_GPa": 3.1, "kinetic_energy_and_motion": "O 92%; turns BO₃ groups"}, {"frequency_cm-1": 273, "symmetry": "B2u", "allowed_in": "neither Raman nor infrared", "gruneisen_parameter": 0.94, "slope_cm-1_per_GPa": 3.8, "kinetic_energy_and_motion": "Ca 91%"}, {"frequency_cm-1": 282, "symmetry": "A1g", "allowed_in": "Raman", "gruneisen_parameter": 0.86, "slope_cm-1_per_GPa": 3.6, "kinetic_energy_and_motion": "Ca 100%"}, {"frequency_cm-1": 293, "symmetry": "A2u", "allowed_in": "infrared", "gruneisen_parameter": 1.38, "slope_cm-1_per_GPa": 6.0, "kinetic_energy_and_motion": "O 52%, Ca 28%, B 18%; shifts BO₃ groups"}, {"frequency_cm-1": 377, "symmetry": "B1g", "allowed_in": "neither Raman nor infrared", "gruneisen_parameter": 0.84, "slope_cm-1_per_GPa": 4.7, "kinetic_energy_and_motion": "Ca 40%, O 36%, B 24%; shifts BO₃ groups"}, {"frequency_cm-1": 602, "symmetry": "E1u", "allowed_in": "infrared", "gruneisen_parameter": 0.33, "slope_cm-1_per_GPa": 2.9, "kinetic_energy_and_motion": "O 88%; bends BO₃ groups"}, {"frequency_cm-1": 603, "symmetry": "E2g", "allowed_in": "Raman", "gruneisen_parameter": 0.33, "slope_cm-1_per_GPa": 3.0, "kinetic_energy_and_motion": "O 89%; bends BO₃ groups"}, {"frequency_cm-1": 722, "symmetry": "A2u", "allowed_in": "infrared", "gruneisen_parameter": -0.09, "slope_cm-1_per_GPa": -1.0, "kinetic_energy_and_motion": "B 76%, O 24%; bends BO₃ groups"}, {"frequency_cm-1": 748, "symmetry": "B1g", "allowed_in": "neither Raman nor infrared", "gruneisen_parameter": -0.02, "slope_cm-1_per_GPa": -0.2, "kinetic_energy_and_motion": "B 68%, O 30%; bends BO₃ groups"}, {"frequency_cm-1": 994, "symmetry": "B2u", "allowed_in": "neither Raman nor infrared", "gruneisen_parameter": 0.49, "slope_cm-1_per_GPa": 7.1, "kinetic_energy_and_motion": "O 100%; stretches B–O symmetrically"}, {"frequency_cm-1": 994, "symmetry": "A1g", "allowed_in": "Raman", "gruneisen_parameter": 0.49, "slope_cm-1_per_GPa": 7.1, "kinetic_energy_and_motion": "O 100%; stretches B–O symmetrically"}, {"frequency_cm-1": 1298, "symmetry": "E1u", "allowed_in": "infrared", "gruneisen_parameter": 0.48, "slope_cm-1_per_GPa": 9.2, "kinetic_energy_and_motion": "B 74%, O 25%; stretches B–O antisymmetrically"}, {"frequency_cm-1": 1299, "symmetry": "E2g", "allowed_in": "Raman", "gruneisen_parameter": 0.48, "slope_cm-1_per_GPa": 9.2, "kinetic_energy_and_motion": "B 75%, O 25%; stretches B–O antisymmetrically"}], "bulk_modulus_GPa": 68, "percent_change_of_axes_for_1_percent_of_volume": {"a": 0.25, "c": 0.5}}, "structure": {"cell": {"a": 5.072, "c": 12.116}, "sites": [["Ca", "2b", 0, 0, 0.25], ["Ca", "4f", "1/3", "2/3", 0.6057], ["B", "2c", "1/3", "2/3", 0.25], ["As", "2a", 0, 0, 0], ["O", "6h", 0.4891, 0.9782, 0.25]], "relaxed_in": "r²SCAN", "starting_structure": "a calculated one, made by putting other elements into a structure from the Materials Project or the Crystallography Open Database and relaxing it with the learned potential PET-OMat"}, "ground_state": {"method": "r²SCAN", "program": "dft", "energy_above_hull_meV_per_atom": 0, "magnetic_order": "none"}, "notes_on_the_results": {"notes": ["A separate calculation of its harmonic spectrum, by frozen waves, found no imaginary mode at its own wavevectors."]}, "run_times": {"this_property": ["r²SCAN relaxation in a fixed cell, 5 runs (16 atoms, 192 k-points): from 7 s (1 step) to 12 s (4 steps) on 16 vCPUs, summing to 49 s.", "r²SCAN DFPT Γ-point phonons with their ground state, 3 runs (16 atoms, 81 k-points): 40 to 51 s each on 16 vCPUs (Intel Xeon), summing to 2.2 min.", "Together these used 49 vCPU-minutes."]}}